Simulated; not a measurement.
{"material": "amorphous Ti₅₆Nb₄₄ oxide", "nominal_atomic_percent": {"Nb": 13.66, "O": 68.94, "Ti": 17.39}, "how_its_cells_were_made": "The learned potential PET-MAD-S 1.6 cooled 6 melts of about 102 atoms (starting temperature 3300 to 3800 K) at 73 to 84 K/ps, with its pressure corrected to DFT's, to 45% of their starting temperature, and then to 300 K in a few ps. VASP, in r²SCAN+rVV10 without spin, then relaxed each glass's atoms and volume at 0 K. Springs kept the hot anions from pairing. So fast a quench leaves more disorder than a real glass has, and the composition may really crystallise or unmix.", "cell": "Number 2 of 6. One cell's values scatter about the glass's.", "atoms_in_the_cell": {"Nb": 14, "O": 71, "Ti": 18}, "structure": {"method": "A learned potential's quench, last relaxed in r²SCAN+rVV10 by our DFT code.", "cubic_cell_side_angstrom": 10.73, "positions_angstrom": {"Nb": [[10.51, 3.19, 9.64], [6.19, 5.72, 2.03], [6.66, 9.28, 8.74], [4.22, 6.55, 7.72], [3.36, 4.26, 2.81], [5.73, 0.44, 1.29], [0.47, 3.52, 4.43], [5.66, 2.48, 4.42], [10.37, 8.51, 0.83], [9.87, 6.82, 8.95], [10.29, 9.89, 7.61], [1.96, 7.02, 2.65], [2.55, 9.09, 5.58], [2.89, 1.6, 0.3]], "O": [[0.1, 5.19, 5.52], [1.79, 0.41, 1.39], [4.3, 8.76, 4.72], [6.28, 6.88, 3.82], [6.05, 7.47, 8.09], [9.1, 7.84, 7.39], [2.68, 5.46, 7.63], [4.86, 4.37, 1.48], [3.53, 8.34, 7.32], [3.34, 6.9, 9.82], [6.22, 4.39, 3.67], [5.75, 9.66, 2.38], [9.78, 0.46, 3.18], [0.52, 0.65, 7.89], [7.59, 7.97, 9.9], [0.1, 6.52, 2.47], [1.05, 2.36, 10.69], [6.72, 5.04, 0.15], [5.53, 7.24, 1.31], [1.48, 7.88, 0.77], [1.9, 7.62, 4.45], [1.66, 4.8, 3.53], [1.44, 3.19, 8.39], [7.74, 1.73, 7.02], [2.92, 0.05, 6.8], [9.55, 7.84, 4.63], [5.72, 1.06, 5.64], [9.73, 6.74, 0.21], [7.58, 2.0, 4.05], [2.29, 5.45, 1.22], [1.06, 1.99, 3.61], [2.86, 2.79, 1.8], [5.39, 0.28, 8.28], [0.26, 6.45, 7.43], [1.54, 3.13, 6.01], [8.18, 5.5, 5.86], [4.02, 2.53, 7.18], [4.9, 2.04, 0.26], [9.13, 1.93, 9.57], [5.38, 1.59, 2.81], [9.57, 2.84, 5.3], [9.34, 10.46, 6.1], [3.32, 8.41, 2.12], [2.94, 1.14, 9.12], [6.46, 3.63, 6.04], [3.4, 3.83, 10.06], [0.34, 9.14, 2.67], [9.63, 4.12, 0.27], [9.86, 3.82, 7.75], [9.95, 10.34, 0.4], [0.9, 8.96, 6.63], [4.01, 10.6, 0.67], [2.36, 9.47, 9.65], [0.61, 5.27, 9.45], [9.8, 3.66, 2.84], [8.74, 8.54, 1.94], [8.09, 5.75, 2.22], [4.8, 9.01, 9.6], [6.87, 9.53, 6.85], [7.61, 9.93, 4.18], [7.8, 1.4, 1.36], [3.83, 6.18, 3.15], [5.22, 5.33, 8.91], [10.51, 8.57, 9.41], [6.25, 2.93, 8.98], [8.49, 10.21, 8.77], [2.1, 10.38, 4.33], [3.93, 3.3, 4.34], [4.95, 5.99, 6.1], [6.77, 10.49, 10.5], [8.32, 5.67, 8.74]], "Ti": [[1.02, 0.21, 2.96], [6.45, 5.5, 5.16], [2.35, 1.87, 7.38], [2.39, 5.36, 10.15], [7.52, 0.05, 5.76], [6.84, 6.34, 9.47], [5.28, 3.82, 10.27], [5.76, 1.97, 7.54], [8.45, 3.35, 6.56], [3.35, 8.59, 0.1], [3.63, 10.12, 8.45], [9.18, 9.25, 3.51], [8.55, 0.47, 10.42], [8.81, 1.98, 2.81], [4.95, 8.18, 3.16], [9.66, 6.7, 5.97], [9.69, 5.29, 1.69], [0.97, 4.65, 7.24]]}}, "density": {"method": "The volume that VASP's r²SCAN+rVV10 gave after the learned potential's quench.", "known_error": "It was 4% from the measured density (root mean square) in 45 oxide glasses and dense films.", "g_per_cm3": 4.43}, "thermal_conductivity": {"method": "Calculated by the harmonic theory of Allen and Feldman, in r²SCAN+rVV10 without spin, by our plane-wave PAW DFT code. That relaxed the cell's atoms again at its volume, to 0.003 eV/Å, and found its force constants by perturbation theory, at 500 eV and Γ. They were interpolated to 4×4×4 wavevectors, with the long-ranged forces of the Born charges. A mode's diffusivity sums its couplings to the others by the heat flux, and we gave that sum's delta function a Gaussian's standard deviation of 1.2 meV, which is four spacings of the lower half of the modes. The modes have Bose–Einstein statistics, and the structure is frozen at every temperature. Anharmonicity, the long free paths of sound waves, any electrons' heat and a film's interfaces are left out.", "known_error": "It usually reads low, and it failed its check on films. For about 55 bulk oxide glasses at room temperature, it gave a median 0.8 of the measured value, and 0.65 to 1.1 for eight in ten. About a quarter of those were measured as diffusivities, which we multiplied by our own heat capacities. For 19 oxide and nitride films the median was 0.8 too, but that range was 0.5 to 1.6, and it predicted the changes between one laboratory's films no better than assuming none. In–Zn and In–Ga–Zn oxides read 0.45 to 0.75, and no oxide of Hf or Zr could be checked. Other temperatures are nearly unchecked, and the cold values can be much lower still, as Si₃N₄'s was at 100 K.", "cautions": ["Some of these results are doubtful; see the notes after them."], "at_300_k_w_per_m_k": 1.05, "along_x_y_and_z_at_300_k_w_per_m_k": [1.0, 1.08, 1.06], "by_temperature_w_per_m_k": {"100 K": 0.486, "150 K": 0.702, "200 K": 0.858, "250 K": 0.969, "300 K": 1.05, "400 K": 1.15, "500 K": 1.21, "600 K": 1.24}, "notes_on_the_results": {"cautions": ["In this cell, some interpolated modes away from Γ are imaginary, and are left out."]}}, "dielectric_response": {"method": "Perturbation theory in r²SCAN+rVV10 by our DFT code, on a shifted 2×2×2 mesh, with the ions' part from the harmonic modes at Γ. One soft mode can dominate that part in a cell.", "known_error": "These weren't themselves checked against measurements. In 356 oxide cells both constants were a median 2% above those of a method in VASP, whose static constant erred by about 25% against measured oxides. That one was 1.6 to 1.8 times too high for five of nine films with much La or Zr, and only 0.4 to 0.6 of the four highest measured constants, those of Nb₂O₅, SrTa₂O₆, LaLuO₃ and a bismuth borate.", "electronic_dielectric_constant": 5.54, "static_dielectric_constant": 33.8, "mean_born_charges_e": {"Nb": 6.83, "O": -2.69, "Ti": 5.3}}, "run_times": ["r²SCAN+rVV10 relaxation, perturbation theory with a field and Allen–Feldman sums in our DFT code (103 atoms): 587 s on 16 vCPUs (AMD EPYC)."]}